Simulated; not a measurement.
{"formula": "Gd2W2O9", "space_group": "P-1", "property": "orbital make-up of the electronic states", "method": {"name": "r²SCAN, with Löwdin's projections of the states", "program": "our DFT code", "known_error": "In our tests on 61 crystals, our DFT code and VASP agreed within 0.05 eV on a centre and 1 point on a share nine times in ten, but another choice of orbitals often changes a share by 10 to 60% of itself, and typically moves a centre by 0.1 eV, or by 0.3 for an early metal's d and 0.7 for a metal's p."}, "notes": ["Our DFT code projects the states on free atoms' orbitals, made orthogonal by Löwdin's method, and our own script averages over energy, so counts and shares are approximate.", "A shell's centre is the mean energy of the middle 80% of its filled states, over all its element's atoms, and its marks are the means around their 10% and 90% points. Its count includes its share of the bonds, so a formally empty shell has one too.", "What a shell has below the lowest energy that is counted, as in the 2s bands of N, O and F, is left out, so its count can be short.", "r²SCAN puts Gd's filled 4f states about 3 eV too high, and its empty ones too low.", "Energies are from the valence-band top, and states are counted down to −12 eV. A shell may have gaps between its marks, so its centre is a mean and needn't be a level. Weight in a distant band can pull a mark far out, and the centre too.", "The shares of the highest filled and the lowest empty state are means over any states that are degenerate with them. Those within 0.3 eV can differ, since a flatter band nearby can outweigh that state.", "The rest of the states lies in shells that aren't named, such as most elements' outer s, or in no orbital, as between the atoms. Most metals' empty p shells aren't projected on, so their neighbours' counts and shares take in part of that weight.", "The d shell of Gd is wide enough to take in part of the neighbours' states, so its weight in the filled states can be too high.", "These states are calculated without spin–orbit coupling, which would split Gd 4f and W 5d.", "The remaining notes are on the crystal's structure and ground state.", "In a wide-gap oxide of Ti, V, Nb, Ta, Mo or W, the gap in r²SCAN is typically 0 to 15% below the measured edge of absorption, by our tests.", "r²SCAN can choose the wrong magnetic order, or give one to a crystal that really has none."], "caution": "The crystal's structure or ground state is in some doubt; see the notes after the results.", "structure": {"cell": {"a": 6.753, "b": 7.064, "c": 7.338, "alpha": 71, "beta": 84.47, "gamma": 82.85}, "sites": [["Gd", "2i", 0.1161, 0.283, 0.3842], ["Gd", "2i", 0.3503, 0.7382, 0.8437], ["W", "2i", 0.2262, 0.2657, 0.945], ["W", "2i", 0.3421, 0.7939, 0.3635], ["O", "2i", 0.0017, 0.7591, 0.9049], ["O", "2i", 0.1399, 0.6444, 0.3722], ["O", "2i", 0.1706, 0.4888, 0.7476], ["O", "2i", 0.184, 0.9085, 0.5404], ["O", "2i", 0.2339, 0.0611, 0.8499], ["O", "2i", 0.3157, 0.4285, 0.0892], ["O", "2i", 0.3519, 0.0662, 0.2165], ["O", "2i", 0.4633, 0.3007, 0.4689], ["O", "2i", 0.4694, 0.738, 0.1432]], "relaxed_in": "r²SCAN", "starting_structure": "a calculated one from the Materials Project"}, "values": {"filled_shells": {"Gd 5d": {"electrons_per_atom": 1.1, "centre_eV": -2.98, "lower_mark_eV": -5.1, "upper_mark_eV": -0.9}, "Gd 4f": {"electrons_per_atom": 7.1, "centre_eV": -2.59, "lower_mark_eV": -3.1, "upper_mark_eV": -1.9}, "W 5d": {"electrons_per_atom": 3.1, "centre_eV": -4.26, "lower_mark_eV": -5.4, "upper_mark_eV": -2.3}, "O 2p": {"electrons_per_atom": 4.8, "centre_eV": -2.38, "lower_mark_eV": -4.9, "upper_mark_eV": -0.5}}, "shares_within_0.3_eV_of_the_valence_band_top_percent": {"O 2p": 94, "W 5d": 2, "Gd 5d": 1, "Gd 4f": 1, "the rest": 2}, "shares_within_0.3_eV_of_the_conduction_band_bottom_percent": {"W 5d": 63, "O 2p": 24, "Gd 5d": 5, "Gd 4f": 5, "the rest": 4}, "shares_of_the_highest_filled_state_percent": {"O 2p": 96, "Gd 4f": 1, "Gd 5d": 1, "W 5d": 1, "the rest": 1}, "shares_of_the_lowest_empty_state_percent": {"W 5d": 65, "O 2p": 23, "Gd 5d": 5, "Gd 4f": 2, "the rest": 4}}, "ground_state": {"method": "r²SCAN", "program": "our DFT code", "energy_above_hull_meV_per_atom": 22, "magnetic_order": "antiferromagnetic", "kind_of_order_is_decided_in_this_method": false}, "notes_on_the_results": {"notes": ["The remaining notes are on the crystal's structure and ground state.", "The crystal lies 22 meV per atom above another structure of this formula, one from the Materials Project in space group P2_1/c.", "The magnetic order is undecided, since the lowest states are too close to rank with confidence."]}, "run_times": {"this_property": ["Our DFT code, r²SCAN single point with density of states (26 atoms, 4×4×4 k-mesh, 648-point k-mesh for the density of states, spin-polarised): 15 min on 16 vCPUs (AMD EPYC)."]}}